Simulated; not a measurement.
{"formula": "RbPbNbS4", "space_group": "P2_1/m", "property": "effective masses", "method": {"name": "r²SCAN+rVV10 without spin–orbit coupling or phonons, as the bare bands' conductivity masses, averaged over each edge's carriers at 300 K", "program": "The DFT code and BoltzTraP2 26.3.1", "known_error": "Without spin–orbit coupling, masses in compounds of Tl, Pb, Bi, Po or At can be far off, and in our tests on two lead chalcogenides were about four times the measured ones or more."}, "notes": ["A carrier's mass is the harmonic mean over directions.", "The distance to the next band is the least at one k-point, among the states within 0.1 eV of the edge.", "Spin–orbit coupling on its heavy atoms can change the masses markedly.", "Coordinates of k are in the reciprocal axes of the conventional cell.", "The remaining notes are on the crystal's structure and ground state.", "The gap in r²SCAN+rVV10 is typically 20 to 30% too narrow, by our tests.", "With spin–orbit coupling a gap in r²SCAN+rVV10 is usually too narrow, so it needn't be nearer the real one than the gap without."], "values": {"electron_mass_mₑ": 2.4, "electron_masses_by_direction_mₑ": {"at 9° from a": 1.4, "along b": 2.3, "at 9° from the normal to the ab plane": 11}, "electron_density_of_states_mass_mₑ": 3.8, "effective_density_of_conduction_states_at_300_K_per_cm3": 1.9e+20, "conduction_bottom_at": "zone-boundary point k = (0.5, 0, −0.5)", "distance_to_the_next_conduction_band_eV": 0.0, "hole_mass_mₑ": 1.2, "hole_masses_by_direction_mₑ": {"at 3° from the normal to the bc plane": 0.95, "along b": 1.0, "at 3° from c": 2.3}, "hole_density_of_states_mass_mₑ": 1.9, "effective_density_of_valence_states_at_300_K_per_cm3": 6.8e+19, "valence_top_at": "near k = (0.5, 0.39, −0.01)", "distance_to_the_next_valence_band_eV": 0.0}, "structure": {"cell": {"a": 6.954, "b": 6.946, "c": 8.856, "beta": 107.42}, "sites": [["Rb", "2e", 0.2289, 0.25, 0.4363], ["Pb", "2e", 0.2588, 0.25, 0.9449], ["Nb", "2e", 0.7134, 0.25, 0.8177], ["S", "2e", 0.9086, 0.25, 0.6522], ["S", "2e", 0.9162, 0.25, 0.0719], ["S", "4f", 0.4999, 0.0064, 0.2225]], "relaxed_in": "r²SCAN+rVV10", "starting_structure": "a calculated one from the Alexandria database"}, "ground_state": {"method": "r²SCAN+rVV10", "program": "dft", "energy_above_hull_meV_per_atom": 24, "magnetic_order": "none"}, "run_times": {"this_property": ["r²SCAN+rVV10 single point with band energies, 6 runs (14 atoms, 24 k-points): from 9 s (bands at 42 k-points) to 28 s (bands at 320 k-points) on 16 vCPUs (Intel Xeon), summing to 2.0 min.", "r²SCAN+rVV10 single point with band energies (14 atoms, 24 k-points, bands at 2 k-points): 12 s on 4 vCPUs (Intel Xeon).", "BoltzTraP2, band interpolation and Boltzmann transport (14 atoms, 8 bands, 758 irreducible k-points): 19 s on 4 vCPUs (AMD EPYC).", "Together these used 35 vCPU-minutes."]}}